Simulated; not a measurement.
{"formula": "FrAgPaS3", "space_group": "Cmcm", "property": "band gap", "method": {"name": "HSE06, without phonons or spin–orbit coupling", "program": "dft", "known_error": "We have no test on such magnets, and in our tests on four magnetic dioxides of actinides HSE06 missed the measured gap by 0.3 eV on average."}, "notes": ["Whether the gap is direct is judged in the zone of the magnetic cell, which is twice as large as the crystal's primitive cell and folds its bands.", "Spin–orbit coupling, which is left out, splits a partly filled f shell, and may change this gap markedly.", "The remaining notes are on the crystal's structure and ground state.", "Nearly all the compounds of Fr from which the hull is built are copies of like elements' compounds, so a missing competing phase is likelier than usual.", "Few compounds of Pa have been made, so a missing competing phase is likelier than usual.", "A partly filled 5f shell has several states in r²SCAN, and a calculation can end in one that is up to 0.1 eV per atom above the lowest, with another gap and another ranking of the magnetic orders.", "r²SCAN puts the filled 5f levels of protactinium too high and the empty ones too low, so the real gap may be much wider than r²SCAN's.", "r²SCAN+rVV10 can choose the wrong magnetic order, or give one to a crystal that really has none."], "caution": "The crystal's structure or ground state is in some doubt; see the notes after the results.", "values": {"band_gap_eV": 2.62, "gap_type": "indirect, but nearly direct", "least_direct_gap_eV": 2.64, "band_gap_with_spin_orbit_eV": null}, "structure": {"cell": {"a": 4.162, "b": 15.401, "c": 10.63}, "sites": [["Fr", "4c", 0, 0.2589, 0.25], ["Ag", "4c", 0, 0.5443, 0.25], ["Pa", "4a", 0, 0, 0], ["S", "4c", 0, 0.9469, 0.25], ["S", "8f", 0, 0.3842, 0.5393]], "relaxed_in": "r²SCAN+rVV10", "starting_structure": "a guess, made by putting other elements into another crystal's structure, with its cell estimated from like compounds, by learned potentials and a fit to DFT's volumes"}, "ground_state": {"method": "r²SCAN+rVV10", "program": "dft", "energy_above_hull_meV_per_atom": 48, "band_gap_eV": 0.82, "band_gap_with_spin_orbit_eV": 0.66, "magnetic_order": "antiferromagnetic"}, "notes_on_the_results": {"notes": ["HSE06 with spin–orbit coupling isn't set up here for magnets. The change that the coupling makes in r²SCAN+rVV10 would leave a gap of 2.46 eV, but what it does to this partly filled shell there needn't hold in HSE06.", "The remaining notes are on the crystal's structure and ground state.", "The ground state's moments on protactinium are the spins alone, without the orbital moments that spin–orbit coupling brings. The real moments on protactinium, and their order, may be quite different, or they may vanish.", "The ground state's band edges weren't searched for again with spin–orbit coupling, so its gap with that may be too wide."]}, "run_times": {"this_property": ["HSE06 single point with band energies, 2 runs (24 atoms, 6 k-points, bands at 3 k-points, spin-polarised): 9.5 to 13 min each on 32 vCPUs (Intel Xeon).", "PBEsol+U single point, 2 runs (24 atoms, 4 k-points, spin-polarised): 38 s to 8.2 min each on 4 vCPUs (Intel Xeon).", "PBEsol+U search for the lowest filling of the orbitals (24 atoms, 4 k-points, spin-polarised, light settings): 6.0 min on 4 vCPUs (Intel Xeon).", "Together these used 13 vCPU-hours."]}}